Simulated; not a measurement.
{"formula": "Y2O3", "space_group": "Ia-3", "property": "point defect", "of": {"defect": "As on Y's site", "site": ["Y", "8a", 0, 0, 0]}, "method": {"name": "r²SCAN supercell at one k-point, searched from several starting structures in PBEsol, corrected for its size, and set against HSE06's band edges, with the energies of the states that are stable or nearly so from a larger supercell of 160 atoms", "program": "VASP 6.6.1, with our DFT code for the band edges and the permittivity, and pydefect 0.10.1 for the correction", "known_error": "This sort of defect wasn't checked systematically, but donors' levels deeper than 0.1 eV were 0.4 eV from measured ones on average, and anion vacancies' 0.6 eV; formation energies were 0.5 eV off for Schottky and Frenkel pairs, nearly all in halides, and a like calculation of neutral oxygen vacancies was 0.8 eV off; those tests had no larger supercell."}, "notes": ["Only the nearest neighbours are listed, so longer bonds may be left out. An element's sites are numbered in the order in which the structure lists them. HSE06 often makes so wide a gap too narrow, by a few tenths of an eV or, in the widest, by over 2 eV, so levels may lie further from one edge or both than is given, and one just inside the true gap may be missed. The edges' error also passes into the formation energies of charged states, and of those with a shallow or localised carrier.", "The remaining notes are on the crystal's structure and ground state.", "The gap in r²SCAN is typically 20 to 30% too narrow, by our tests."], "caution": "The crystal's structure or ground state is in some doubt; see the notes after the results.", "values": {"host_band_gap_eV": 5.65, "stable_charges": [2, 0, -2], "transition_levels": [{"charges": "+2/0", "above_valence_band_eV": 2.49, "below_conduction_band_eV": 3.17}, {"charges": "0/-2", "above_valence_band_eV": 4.38, "below_conduction_band_eV": 1.28}], "formation_energy_with_fermi_level_at_valence_band_top_eV": {"+2": -3.27, "+1": -0.24, "0": 1.7, "-1": 6.52, "-2": 10.46}, "formation_energy_with_fermi_level_in_mid_gap_eV": 1.7, "growth_for_these_energies": {"favours_the_defect": "most", "chemical_potentials_from_elements_at_0_K_eV": {"As": 0.0, "Y": -6.05}, "in_equilibrium_with": ["elemental As", "solid YAsO₄ from the Materials Project"]}, "capture_of_a_carrier": {"charge_before": -2, "captures": "hole", "zero_phonon_line_eV": 3.94, "relaxation_energy_eV": 1.11, "mean_phonon_energy_meV": 47, "huang_rhys_factor": 23.6, "classical_barrier_to_nonradiative_capture_eV": 1.81, "emission_peak_if_radiative_eV": 2.83, "emission_width_at_300_K_eV": 0.63}}, "structure": {"cell": {"a": 10.61}, "sites": [["Y", "8a", 0, 0, 0], ["Y", "24d", 0.2826, 0, 0.25], ["O", "48e", 0.0983, 0.1408, 0.6299]], "relaxed_in": "r²SCAN", "starting_structure": "a measured one from the Crystallography Open Database"}, "ground_state": {"method": "r²SCAN", "program": "our DFT code", "energy_above_hull_meV_per_atom": 0, "magnetic_order": "none"}, "notes_on_the_results": {"notes": ["Charges from +2 to −2 were calculated, in a supercell of 80 atoms whose images lie 10.6 Å apart. There, at one mean-value k-point, away from Γ, VASP relaxed 56 defect structures with PBEsol, and then, with r²SCAN, the best at each charge that the defect held. A relaxation stops, often at its first step in the second functional, once it is predicted to gain under 4 meV more in the first or 8 meV in the second, and that gain is counted. One that runs out of steps may have up to 50 meV left. The size correction (after Kumagai and Oba) uses a static permittivity of 12.8. Each of two sites of Y had its own search through the charges. The numbers here are for the site Y1, on which the defect costs least in r²SCAN, to within 0.05 eV, at a charge of 0.", "Aligned by the mean electrostatic potential, HSE06's valence-band top lies 0.74 eV below r²SCAN's, and its conduction-band bottom 0.24 eV above r²SCAN's, whose gap is 4.67 eV with the supercell's settings. Unless it is said below, a deep level stays put while those edges move, so its depth changes by that edge's shift.", "With r²SCAN, VASP also relaxed the states that are stable or nearly so in a larger supercell, of 160 atoms whose images lie 15.0 Å apart, and corrected them likewise. That changed their energies by −0.05 eV at +2, −0.08 eV at +1, +0.03 eV at 0, 0.00 eV at −1 and −0.05 eV at −2. The results include those changes, while the structures, the relaxation that follows a capture and any other state's energy are the first cell's. Counting from the valence-band top, the first cell alone gave (+2/0) at 2.45 eV; (0/−2) at 4.42 eV.", "The level (+2/0) takes more than one electron at once (negative U), and there the charge +1 lies 0.54 eV higher. The level (0/−2) takes more than one electron at once (negative U), and there the charge −1 lies 0.44 eV higher.", "At a charge of +2, it has 6 O at 1.91 Å, where Y had 6 O at 2.28 Å. At a charge of 0, it has 3 O at 1.90 Å, where Y had 6 O at 2.28 Å (of which 3 O are now 2.69 to 2.78 Å away), and lies 0.3 Å off the site. At a charge of −2, it has 3 O at 2.14 Å, where Y had 6 O at 2.28 Å (of which 3 O are now 3.21 Å away), and lies 1.0 Å off the site.", "At a charge of −2 the defect can capture a hole from the valence-band top, which frees 3.94 eV. The atoms then move, by 3.4 amu^½ Å in mass-weighted distance, and give 1.11 eV to phonons, so the emission peaks at 2.83 eV. Of that relaxation, 0.34 eV is the correction for the cell's size, mostly for the ions' polarisation beyond it. The motion and its forces are only those within the cell. By the forces that set off that motion, the phonons' mean energy is 47 meV, and so the Huang–Rhys factor is 24. That makes the band 0.54 eV wide at half its height in the cold, and 0.63 eV at 300 K. The two states' parabolas cross 1.8 eV up, which is the classical barrier to capture without light. Any error in HSE06's gap passes into these energies. This capture is at the level (−1/−2), 3.94 eV above the valence-band top and 1.71 eV below the conduction-band bottom. That isn't among the levels above, since the state at a charge of −1 misses being stable by 0.44 eV where it comes nearest. In that state, with one unpaired electron and 53% of the atoms' spin on one As, it has 3 O at 2.08 Å, where Y had 6 O at 2.28 Å (of which 3 O are now 2.90 Å away), and lies 0.6 Å off the site. Stiff modes rule the phonons' mean energy, so the Huang–Rhys factor is a lower bound. The hole is taken from its band's edge, though by this method it first traps itself in this crystal, by 0.51 eV, which would lower the zero-phonon line by as much. In our tests in GaN, this method's emission peaks were 0.15 to 0.9 eV too low.", "The levels on the other site are only for information, and are from r²SCAN's energies in the first supercell, counted from HSE06's valence-band top. On Y2 it costs 0.07 eV more in mid-gap, and has (+2/0) at 2.32 eV; (0/−2) at 4.11 eV; (−2/−4) at 5.07 eV.", "O₂ is taken as no richer than at 1000 K and 1 bar, and all else is at 0 K. With the Fermi level less than 1.64 eV above the valence-band top, or less than 0.42 eV below the conduction-band bottom, its energy is below zero, so it would form until it had pushed the Fermi level back.", "The functionals r²SCAN, HSE06 and DD-RSH-CAM agree that this defect can turn positive (a donor level) or negative (an acceptor level), and that it is stable at a charge of +2, 0 and −2. A level counts here however deep it is, and needn't dope the crystal. Of the levels that can be compared, (+2/0) differs most: r²SCAN, HSE06 and DD-RSH-CAM put it 44%, 43% and 49% of the way up their gaps, and differ by 6% of the gap. These results aren't independent: each hybrid starts from r²SCAN's structures and spins and tries no other charge, and r²SCAN takes HSE06's band edges.", "Across a series of dopants on Y's site in this crystal, r²SCAN, HSE06 and DD-RSH-CAM mostly agree on the trend of the levels that all three give as values. Among 10 dopants, 11 pairs of those levels have the same charges and lie at least 5% of the gap apart in some functional, and all three put 9 of these pairs in the same order. That leaves out any level that one of them doesn't settle, on which they may agree less. On whether a dopant can turn positive, negative, both or neither anywhere in the gap, they agree for 6 of the 8 whose stable charges all three give.", "The remaining notes are on the crystal's structure and ground state.", "Only estimates put some other structures of this formula higher, so one may still be lower. They rest partly on a stored DFT result in ABINIT's r²SCAN, shifted by a fit to the scale of our DFT code's r²SCAN, and partly on structures that a learned potential relaxed, and DFT didn't."]}, "run_times": {"this_property": ["Our DFT code, r²SCAN single point (40 atoms, 3×3×3 k-mesh): 11 s on 4 vCPUs (Intel Xeon 6975P-C).", "Our DFT code, HSE06 single point with band energies (40 atoms, 2×2×2 k-mesh, bands at 2 k-points): 1.7 min on 16 vCPUs (AMD EPYC).", "Our DFT code, r²SCAN single point with band energies (40 atoms, 32 k-points, bands at 4 k-points): 79 s on 4 vCPUs (AMD EPYC 7R43).", "Our DFT code, r²SCAN DFPT Γ-point phonons, permittivity and Born charges with their ground state (40 atoms, 3×3×3 k-mesh, further k-points of its own for the field's response): 6 s on one H100 GPU.", "pydefect, finite-size charge corrections, 58 runs: 2 to 3 s each on 4 vCPUs, summing to 2.3 min.", "Its runs, timed or not, include those on the perfect crystal, and any on an element, but not those behind its hull of competing phases."]}}